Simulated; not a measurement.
{"formula": "Y2O2S", "space_group": "P-3m1", "property": "point defect", "of": {"defect": "F on S's site"}, "method": {"name": "HSE06 supercell at one k-point, with the atoms held where r²SCAN left them after a search in PBEsol, and corrected for its size", "program": "VASP 6.6.1, with our DFT code for the band gap and the permittivities, and pydefect 0.10.1 for the correction"}, "notes": ["Charges from +1 to −1 were calculated, in a supercell of 60 atoms whose images lie 10.1 Å apart. There, at one mean-value k-point, away from Γ, VASP relaxed twelve defect structures with PBEsol, and then, with r²SCAN, the best at each charge that the defect held. A relaxation stops, often at its first step in the second functional, once it is predicted to gain under 4 meV more in the first or 8 meV in the second, and that gain is counted. One that runs out of steps may have up to 50 meV left. The size correction (after Kumagai and Oba) uses a static permittivity of 13.1 to 13.6 by axis.", "Only the nearest neighbours are listed, so longer bonds may be left out.", "The remaining notes are on the crystal's structure and ground state.", "The gap in r²SCAN is typically 20 to 30% too narrow, by our tests."], "caution": "Some of these results are doubtful; see the notes after them.", "values": {"host_band_gap_eV": 4.14, "stable_charges": null, "transition_levels": [{"charges": "+1/-1", "above_valence_band_eV": null, "below_conduction_band_eV": null}]}, "structure": {"cell": {"a": 3.792, "c": 6.6}, "sites": [["Y", "2d", "1/3", "2/3", 0.2831], ["O", "2d", "1/3", "2/3", 0.6292], ["S", "1a", 0, 0, 0]], "relaxed_in": "r²SCAN", "starting_structure": "a calculated one from the Materials Project"}, "ground_state": {"method": "r²SCAN", "program": "our DFT code", "energy_above_hull_meV_per_atom": 0, "magnetic_order": "none"}, "notes_on_the_results": {"notes": ["VASP then ran HSE06 on two of the defect's structures and on the perfect cell, with the atoms held. Those are the states that were stable in r²SCAN or might become so, and the hybrid hasn't tested any other charge. The valence-band top is the perfect cell's highest level, moved by r²SCAN's step from its k-point to the true top, and the gap of 4.1 eV is HSE06's by our DFT code.", "As the Fermi level rises through the gap, the defect's charge seems to go from +1 to −1. (+1/−1) isn't settled: at a charge of 0, the search for a trapped electron found only one that has at most a quarter of its orbital on any one atom, and whose depth this method can't give. Whatever that state's energy, the charges +1 and −1 cross 4.04 eV above the valence-band top and 0.10 eV below the conduction-band bottom, so the donor level is at least that deep. The charge of −1 may not be stable at all, since the state at a charge of 0 may lie lower.", "Counting from the valence-band top, the study from r²SCAN's energies, in the same gap, has (+1/−1) unsettled at 4.01 eV. Not all of that study's levels are settled.", "At a charge of +1, it has 3 Y at 2.50 Å and 3 O at 2.85 Å, where S had 6 Y at 2.88 Å and 6 O at 3.28 Å (of which 3 Y are now 3.40 Å away and 3 O are now 3.68 Å away), and lies 0.6 Å off the site. At a charge of −1, it has 3 Y at 2.30 Å and 3 O at 2.64 Å, where S had 6 Y at 2.88 Å and 6 O at 3.28 Å (of which 3 Y are now 3.67 Å away and 3 O are now 4.26 Å away), and lies 1.1 Å off the site.", "HSE06 often makes so wide a gap too narrow, by a few tenths of an eV or, in the widest, by over 2 eV, so levels may lie further from one edge or both than is given, and one just inside the true gap may be missed."], "on_the_method": {"known_error": "Twenty donors' levels were 0.13 eV from measured ones on average, but the eight deeper than 0.1 eV were 0.3 off and the worst 1.2."}}, "run_times": {"this_property": ["Our DFT code, r²SCAN single point (5 atoms, 144 k-points): 5 s on 4 vCPUs (Intel Xeon).", "Our DFT code, HSE06 single point with band energies (5 atoms, 75 k-points, bands at 3 k-points): 10 s on 16 vCPUs (AMD EPYC).", "Our DFT code, r²SCAN single point with band energies (5 atoms, 288 k-points, bands at 4 k-points): 6 s on 4 vCPUs (AMD EPYC).", "Our DFT code, r²SCAN DFPT Γ-point phonons, permittivity and Born charges with their ground state (5 atoms, 144 k-points, further k-points of its own for the field's response): 19 s on 4 vCPUs (AMD EPYC).", "pydefect, finite-size charge corrections, 19 runs: 2 to 4 s each on 4 vCPUs (Intel Xeon), summing to 46 s.", "Its runs, timed or not, include those on the perfect crystal, and the semilocal search for the defect's structures."]}}